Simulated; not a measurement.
{"formula": "Mn3C", "space_group": "P6_322", "property": "relaxed structure and formation energy", "method": {"name": "r²SCAN", "program": "dft", "known_error": "On magnetic metals in our tests, it missed measured formation enthalpies by 0.08 eV per atom and volumes by 2% on average. Its competing phases and elements may have used any of our builds. Put on one zero, their energies agreed within 0.13 meV per atom in nine of ten, but about one magnetic run in fifty ended in another state."}, "notes": ["The hull is built from a list of measured and predicted phases of these elements, in the same method. Most of those were relaxed by a learned potential and then loosely by DFT, which in a few left the potential's cell as it was.", "In our tests the cohesive energies of 22 transition metals missed by 0.4 eV per atom on average, and a compound carries its elements' errors in proportion.", "The states at the Fermi level are averaged over about 0.1 eV.", "r²SCAN can give a metal moments that are too large, or that the real one lacks, and can choose the wrong order."], "caution": "Some of these results are doubtful; see the notes after them.", "structure": {"cell": {"a": 4.903, "c": 4.511}, "sites": [["Mn", "6g", 0.3278, 0, 0], ["C", "2c", "1/3", "2/3", 0.25]], "relaxed_in": "r²SCAN", "before_relaxation": {"source": "a guess, made by putting other elements into another crystal's structure, and relaxing or resizing it with learned potentials", "space_group": "P6_322", "cell": {"a": 4.843, "c": 4.59}, "sites": [["Mn", "6g", 0.327, 0, 0], ["C", "2c", "1/3", "2/3", 0.25]]}}, "values": {"formation_energy_eV_per_atom": -0.016, "energy_above_hull_meV_per_atom": 60, "cohesive_energy_eV_per_atom": 4.34, "band_gap_eV": 0.0, "states_at_fermi_level_per_eV_per_atom": 0.73, "unenhanced_sommerfeld_coefficient_mJ_per_K2_per_mol_of_atoms": 1.72, "density_g_per_cm3": 6.25, "volume_Å3_per_atom": 11.74, "magnetic_order": "antiferromagnetic", "kind_of_order_is_decided_in_this_method": true, "net_moment_μB_per_formula_unit": 0.0, "dimensions_of_bonding": 3, "is_polar": false, "nearest_neighbours_Å": {"Mn–C": 2.0}, "neighbours": {"Mn": "2 C at 2.00 Å (130° apart) and 12 Mn at 2.77 to 2.85 Å", "C": "6 Mn at 2.00 Å [CMn₆ octahedron]"}, "lowest_mixture_of_other_formulas": [{"formula": "Mn4C", "space_group": "Pm-3m", "share_of_atoms": 0.625, "formation_energy_eV_per_atom": -0.076, "structure_is_from": "our own calculations"}, {"formula": "Mn2C", "space_group": "Pnnm", "share_of_atoms": 0.375, "formation_energy_eV_per_atom": -0.077, "structure_is_by_analogy": true}], "energy_above_that_mixture_meV_per_atom": 60}, "measured": ["Measured on Mn3C (Pnma): density 7.53 g/cm³ (X-ray).", "Measured on Mn3C (Pnma): formation enthalpy -15.1 kJ/mol (298 K).", "Measured on Mn3C (Pnma): formation enthalpy -3.6 kcal/mol (298 K).", "Measured on Mn3C (α): formation enthalpy -15.06 kJ/mol (298 K)."], "notes_on_the_results": {"notes": ["DFT reaches this structure both by itself and after a learned potential has taken the relaxation's first steps. No distortion of lower symmetry was looked for, except any that an order of spins or orbitals brings, so the crystal may be unstable against one.", "The formation energy is relative to antiferromagnetic δ-Mn (lower in r²SCAN than its usual form) and graphite.", "Another structure of this formula, one built by analogy with a form of Ni₃C, in space group R-3c, lies 8 meV per atom above the crystal.", "The relaxed crystal is itself among the listed phases, one built by analogy with a form of Fe₃C.", "In its magnetic order, a distortion strains the crystal by up to 1.7% and shifts atoms by up to 0.08 Å, which is averaged out in the structure that is given."]}, "run_times": {"relaxation_and_ground_state": ["The learned potential PET-OMat, first guess at the structure, which DFT may not use (8 atoms): 10 s on 4 vCPUs (AMD EPYC).", "r²SCAN single point, 8 runs (8 atoms): from 7 s (5×5×5 k-mesh, spin-polarised) to 24 s (576 k-points, spin-polarised, light settings) on 4 vCPUs (AMD EPYC), summing to 1.9 min.", "r²SCAN single point, 14 runs (spin-polarised): from 7 s (8 atoms, 576 k-points, light settings) to 52 s (16 atoms, 550 k-points) on 16 vCPUs (AMD EPYC), summing to 4.0 min.", "r²SCAN relaxation, 7 runs (spin-polarised): from 11 s (8 atoms, 8×8×8 k-mesh, 5 steps) to 54 s (8 atoms, 8×8×8 k-mesh, 7 steps) on 16 vCPUs (AMD EPYC), summing to 3.0 min.", "r²SCAN relaxation (8 atoms, 6×6×6 k-mesh, spin-polarised, 4 steps): 17 s on 4 vCPUs (AMD EPYC).", "r²SCAN single point with band energies (16 atoms, 550 k-points, bands at 228 k-points, spin-polarised): 57 s on 16 vCPUs (AMD EPYC).", "Together these used 2.3 vCPU-hours."]}}